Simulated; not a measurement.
{"formula": "Ca3VBr8", "space_group": "R-3m", "property": "magnetocrystalline anisotropy and orbital moments", "method": {"name": "r²SCAN with spin–orbit coupling, in the projected form, by second variation", "program": "dft", "known_error": "On insulators with first-row d³ or high-spin d⁵ ions in our tests, it missed the measured anisotropy by up to 0.35 meV per magnetic atom. On eight of those in the DFT code, second variation missed by up to 0.13 meV, which was half of that crystal's measured value, and gave the wrong sign for one with a tiny anisotropy. r²SCAN has no unique form for spins that can tilt. On 60 random magnets with small cells, in the DFT code but with older PAW data and coarser k-meshes, the spin–orbit part in its multicollinear form, which we trust less, differed from the projected form's by a median of 21%, and had the other sign for 6. In the projected form, second variation came within 10% of self-consistent runs for 56 of the 58 of those that had both."}, "notes": ["These values belong to the calculated collinear order, which may well not be the real one, and another order would have others.", "Spin–orbit coupling is added to the collinear state by second variation. In r²SCAN the spin moments within atomic spheres are V ±2.61 μB. This calculation leaves out the U, so its moments and gap differ from the ground state's. Without spin–orbit coupling, and on a rough k-mesh, the gap is about 2.6 eV.", "The anisotropy is for 0 K, and includes the dipolar energy. We haven't tested the orbital moments against measurements.", "The remaining notes are on the crystal's structure and ground state.", "In our tests on five chlorides and bromides, the gap in r²SCAN with a U was up to 1.5 eV too narrow.", "r²SCAN+U+rVV10 can choose the wrong magnetic order, or give one to a crystal that really has none."], "caution": "The crystal's structure or ground state is in some doubt; see the notes after the results.", "values": {"anisotropy_constant_MJ_per_m3": 0.013, "anisotropy_energy_meV_per_magnetic_atom": 0.03, "easy_axis": "[−0.10 −0.20 1]", "hard_axis": "[0.50 1 0.03]", "direction_is_clear_of_the_known_error": false, "orbital_moments_μB": {"spins along [−0.10 −0.20 1]": {"V": -0.008}, "spins along a": {"V": -0.007}}}, "structure": {"cell": {"a": 8.222, "c": 18.825}, "sites": [["Ca", "9d", 0.5, 0, 0.5], ["V", "3b", 0, 0, 0.5], ["Br", "6c", 0, 0, 0.2508], ["Br", "18h", 0.1557, 0.8443, 0.5814]], "relaxed_in": "r²SCAN+U+rVV10 (U = 1 eV on V)", "starting_structure": "a calculated one from the Alexandria database"}, "ground_state": {"method": "r²SCAN+U+rVV10", "program": "dft", "energy_above_hull_meV_per_atom": 17, "magnetic_order": "antiferromagnetic", "kind_of_order_is_decided_in_this_method": false}, "notes_on_the_results": {"notes": ["In the calculated order, spins are opposed in 2/3 of the V–V pairs at 7.87 Å and in 2/3 at 8.22 Å. The real crystal's pattern can be another.", "The easiest direction comes out as [−0.10 −0.20 1]. Spins along a cost 0.0297 meV per magnetic atom more, and along [0.50 1 0.03], the hardest, 0.0331. The barrier between the first two is K = 0.0130 MJ/m³. K is less than semilocal functionals usually miss by in an insulator, so which direction is easier isn't settled. The order has less symmetry than the crystal, and this is for the domain whose spins are reversed by the shortest step along [211] and kept by that along [1 2 −1].", "In meV per magnetic atom, the energy along a less that along [−0.10 −0.20 1] is made of +0.0305 from spin–orbit coupling in second variation and −0.0008 from the dipolar fields between the atoms (without a sample's shape). Half the change in each element's spin–orbit energy is Ca −0.0001, V +0.0195, Br +0.0111. That splits what two elements cause together equally between them, and would add up to the first part if second order were exact.", "Orbital moments are means over a site's atoms, projected on orthogonalised (Löwdin) atomic orbitals, in second variation, and positive where parallel to the atom's spin.", "The dipolar part is summed over the spin density of the run without spin–orbit coupling. It leaves out each atom's field on itself, taking an atom to be all the points that lie nearest to it. With touching spheres as the atoms, it would be −0.0003 meV per magnetic atom, in place of −0.0008.", "In its projected form, r²SCAN sees the spin density only along the direction that is being tested, so a tilt of the spins away from that direction has no exchange field.", "The finest k-mesh has 144 points, with a smearing of 0.05 eV. The directions are compared by their free energies at that smearing. The PAW data and the cutoff, of 429 eV, are the defaults of the DFT code.", "The remaining notes are on the crystal's structure and ground state.", "The magnetic order is undecided, since the lowest states are too close to rank with confidence. The spins lie 7.9 Å or more apart and hardly couple, so they would be paramagnetic at all but the lowest temperatures.", "The gap depends on the order: in r²SCAN+U+rVV10 and on the same k-points, another state, with a net moment of 3.0 μB per formula unit, has a gap that is 0.10 eV narrower."]}, "run_times": {"this_property": ["r²SCAN single point (24 atoms, 18 k-points, spin-polarised): 19 s on 8 vCPUs (Intel Xeon).", "NumPy and SciPy, dipolar sum over the spin density: 19 s on 8 vCPUs (Intel Xeon).", "r²SCAN single point with force-theorem magnetic anisotropy, continued from the converged state, 2 runs (24 atoms, 18 k-points, spin-polarised): 58 s and 3.5 min (144-point k-mesh for the non-self-consistent bands) on 8 vCPUs (Intel Xeon).", "Together these used 41 vCPU-minutes."]}}